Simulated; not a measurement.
{"formula": "Y3Rh2Ge7", "space_group": "Cmmm", "property": "relaxed structure and formation energy", "method": {"name": "r²SCAN", "program": "dft", "known_error": "On alloys and other crystals with few anions or none in our tests, it missed measured formation enthalpies by 0.05 eV per atom and volumes by 1.5% on average. Its competing phases and elements may have used any of our builds. Put on one zero, their energies agreed within 0.13 meV per atom in nine of ten, but about one magnetic run in fifty ended in another state."}, "notes": ["A learned potential took the relaxation's first steps, and DFT finished it. No distortion of lower symmetry was looked for, except any that an order of spins or orbitals brings, so the crystal may be unstable against one.", "The hull is built from a list of measured and predicted phases of these elements, in the same method. Most of those were relaxed by a learned potential and then loosely by DFT, which in a few left the potential's cell as it was.", "In our tests the cohesive energies of 22 transition metals missed by 0.4 eV per atom on average, and a compound carries its elements' errors in proportion.", "The states at the Fermi level are averaged over about 0.1 eV.", "A label such as Y1 counts that element's sites, in the structure's order.", "The formation energy is relative to hcp Y (ferromagnetic in r²SCAN, unlike the real metal; the moments lower that metal by about 40 meV per Y atom), fcc Rh and diamond Ge.", "Our list of phases has no other structure of this formula, so none was compared."], "values": {"formation_energy_eV_per_atom": -0.707, "energy_above_hull_meV_per_atom": 70, "cohesive_energy_eV_per_atom": 4.91, "band_gap_eV": 0.0, "states_at_fermi_level_per_eV_per_atom": 0.45, "unenhanced_sommerfeld_coefficient_mJ_per_K2_per_mol_of_atoms": 1.07, "density_g_per_cm3": 7.02, "volume_Å3_per_atom": 19.33, "magnetic_order": "none", "dimensions_of_bonding": 3, "is_polar": false, "nearest_neighbours_Å": {"Rh–Ge": 2.39, "Y–Ge": 3.01}, "neighbours": {"Y1": "12 Ge (4 at 3.01, 4 at 3.04 and 4 at 3.05 Å) and 2 Rh at 3.33 Å", "Y2": "10 Ge at 3.18 to 3.30 Å and 4 Rh at 3.30 Å", "Rh": "5 Ge (1 at 2.39 and 4 at 2.42 Å) and 5 Y (4 at 3.30 and 1 at 3.33 Å)", "Ge1": "4 Y at 3.01 Å and 8 Ge (4 at 3.04 and 4 at 3.05 Å) [cuboctahedron]", "Ge2": "1 Rh at 2.39 Å, 2 Ge at 2.54 Å and 6 Y (4 at 3.18 and 2 at 3.20 Å)", "Ge3 and Ge4": "2 Rh at 2.42 Å (123 to 124° apart), 6 Ge at 3.01 to 3.05 Å and 4 Y at 3.04 to 3.30 Å"}, "lowest_mixture_of_other_formulas": [{"formula": "YRhGe2", "space_group": "Immm", "share_of_atoms": 0.467, "formation_energy_eV_per_atom": -0.895, "structure_is_by_analogy": true}, {"formula": "Y2RhGe6", "space_group": "Cmce", "share_of_atoms": 0.45, "formation_energy_eV_per_atom": -0.646, "structure_is_by_analogy": true}, {"formula": "Y2Ge3", "space_group": "Fmmm", "share_of_atoms": 0.083, "formation_energy_eV_per_atom": -0.826, "structure_is_from": "our own calculations"}], "energy_above_that_mixture_meV_per_atom": 70}, "structure": {"cell": {"a": 4.27, "b": 25.621, "c": 4.241}, "sites": [["Y", "2a", 0, 0, 0], ["Y", "4j", 0, 0.317, 0.5], ["Rh", "4i", 0, 0.13, 0], ["Ge", "2c", 0.5, 0, 0.5], ["Ge", "4i", 0, 0.2232, 0], ["Ge", "4i", 0, 0.4147, 0], ["Ge", "4j", 0, 0.0848, 0.5]], "relaxed_in": "r²SCAN", "before_relaxation": {"source": "a calculated one from the Alexandria database", "space_group": "Cmmm", "cell": {"a": 4.275, "b": 25.931, "c": 4.266}, "sites": [["Y", "2a", 0, 0, 0], ["Y", "4j", 0, 0.3172, 0.5], ["Rh", "4i", 0, 0.1305, 0], ["Ge", "2c", 0.5, 0, 0.5], ["Ge", "4i", 0, 0.2232, 0], ["Ge", "4i", 0, 0.4149, 0], ["Ge", "4j", 0, 0.0849, 0.5]]}}, "notes_on_the_results": {"notes": ["No lower state came from starting with parallel or opposed spins."]}, "run_times": {"relaxation_and_ground_state": ["The learned potential PET-MAD, first guess at the structure, which DFT may not use (12 atoms): 10 s on 4 vCPUs (AMD EPYC).", "r²SCAN single point, 9 runs (12 atoms): from 10 s (144 k-points, light settings) to 30 s (144 k-points, spin-polarised, light settings) on 4 vCPUs, summing to 2.6 min.", "r²SCAN single point, 6 runs: from 11 s (12 atoms, 384 k-points) to 29 s (24 atoms, 98 k-points, spin-polarised, light settings) on 16 vCPUs (AMD EPYC), summing to 2.1 min.", "r²SCAN relaxation, 2 runs (12 atoms): 9 s (144 k-points, 5 steps) and 13 s (384 k-points, 4 steps) on 16 vCPUs (AMD EPYC).", "r²SCAN single point with band energies (12 atoms, 243 k-points, bands at 198 k-points): 13 s on 16 vCPUs (AMD EPYC).", "Together these used 54 vCPU-minutes."]}}